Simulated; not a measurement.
{"formula": "Te", "space_group": "P3_121", "property": "the gap in a hybrid made for molecules, with unscreened exchange at long range", "method": {"name": "a long-range corrected hybrid, starting from the crystal as relaxed in r²SCAN+rVV10", "program": "dft", "settings": {"hybrid": "CAM-B3LYP"}, "run_in": "CAM-B3LYP", "as_run": ["The DFT code calculated the crystal as relaxed in r²SCAN+rVV10, with no atom moved, in CAM-B3LYP, which has 19% exact exchange at short range and 65% at long range, with parameters fitted to molecules."], "in_general": "CAM-B3LYP (Yanai et al., 2004) and LC-ωPBE (Vydrov and Scuseria, 2006) lack a crystal's screening. Spin–orbit coupling and zero-point motion are left out. Allowing for those, in our tests CAM-B3LYP's gaps were 1 to 3 eV too wide in semiconductors and main-group oxides, and LC-ωPBE's 4 to 5, reaching 5 and 7 with partly filled d shells. CAM-B3LYP was within about 1 eV in alkali halides and alkaline-earth fluorides. The DFT code gives the levels and the moments. Our own scripts find the band edges, taking levels between the k-mesh's points from a like hybrid of shorter range.", "caveats": ["Spin–orbit coupling, which is left out, may narrow this gap. In our tests on 257 tellurides, pooled over methods from PBE and r²SCAN to hybrids and G₀W₀, it took 0.2 eV off the gap in the median, and up to 0.6."]}, "notes": ["The DFT code calculated the crystal as relaxed in r²SCAN+rVV10, with no atom moved, in CAM-B3LYP, which has 19% exact exchange at short range and 65% at long range, with parameters fitted to molecules."], "values": {"band_gap_by_CAM-B3LYP_in_eV": 2.87}, "structure": {"cell": {"a": 4.466, "c": 5.949}, "sites": [["Te", "3a", 0.2649, 0, "1/3"]], "relaxed_in": "r²SCAN+rVV10", "starting_structure": "a measured one from the Crystallography Open Database"}, "notes_on_the_results": {"notes": ["Band gap (CAM-B3LYP): 2.87 eV, indirect, from a point near k = (0.33, 0.33, 0.47) to H. At their nearest, the two edges' k-points lie 0.03 Å⁻¹ apart. The least direct gap is 2.90 eV, at H. Spin–orbit coupling, which is left out, may narrow this gap. In our tests on 257 tellurides, pooled over methods from PBE and r²SCAN to hybrids and G₀W₀, it took 0.2 eV off the gap in the median, and up to 0.6. r²SCAN+rVV10's own gap is 0.31 eV, and its least direct gap is 0.33 eV. Here k is in the reciprocal axes of the conventional cell."]}, "run_times": {"this_calculation": ["CAM-B3LYP single point (3 atoms, 144 k-points): 22 s on 16 vCPUs (AMD EPYC).", "The DFT code, double-range-separated hybrid single point with band energies (3 atoms, 144 k-points, bands at 3 k-points): 32 s on 16 vCPUs (AMD EPYC).", "Together these used 14 vCPU-minutes."]}}